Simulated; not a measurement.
{"formula": "Ca2VO4", "space_group": "P2_1/c", "property": "orbital make-up of the electronic states", "method": {"name": "r²SCAN+U (U = 1 eV on V), with Löwdin's projections of the states", "program": "our DFT code", "known_error": "In our tests on eleven compounds of Cr to Ni, VASP's U, which acts on other orbitals than our DFT code's, gave the d states 1 to 9 points more of the valence edge, in one made the lowest empty state another band's, and moved the d states' centre up by up to 0.4 eV and the anion's p down by up to 0.6 in the five where those were compared, while another choice of orbitals often changes a share by 10 to 60% of itself."}, "notes": ["Our DFT code projects the states on free atoms' orbitals, made orthogonal by Löwdin's method, and our own script averages over energy, so counts and shares are approximate.", "A shell's centre is the mean energy of the middle 80% of its filled states, over all its element's atoms, and its marks are the means around their 10% and 90% points. Its count includes its share of the bonds, so a formally empty shell has one too.", "What a shell has below the lowest energy that is counted, as in the 2s bands of N, O and F, is left out, so its count can be short.", "Energies are from the valence-band top, and states are counted down to −12 eV. A shell may have gaps between its marks, so its centre is a mean and needn't be a level. Weight in a distant band can pull a mark far out, and the centre too.", "The U lowers the filled states of the shell that it acts on and raises the empty ones, so these figures depend on its size.", "The shares of the highest filled and the lowest empty state are means over any states that are degenerate with them. Those within 0.3 eV can differ, since a flatter band nearby can outweigh that state.", "The rest of the states lies in shells that aren't named, such as most elements' outer s, or in no orbital, as between the atoms. Most metals' empty p shells aren't projected on, so their neighbours' counts and shares take in part of that weight.", "The empty d shell of Ca is projected on for the shares, and not for the counts.", "The d shell of Ca is wide enough to take in part of the neighbours' states, so its weight in the filled states can be too high.", "The remaining notes are on the crystal's structure and ground state.", "r²SCAN+U can choose the wrong magnetic order, or give one to a crystal that really has none.", "A U can give moments to a compound with one d electron that really has none, as it does the metal SrVO₃, and VO₂, whose ions really pair."], "caution": "The crystal's structure or ground state is in some doubt; see the notes after the results.", "values": {"filled_shells": {"V 3d": {"electrons_per_atom": 3.1, "centre_eV": -4.3, "lower_mark_eV": -5.8, "upper_mark_eV": -0.1}, "O 2p": {"electrons_per_atom": 5.1, "centre_eV": -4.33, "lower_mark_eV": -5.6, "upper_mark_eV": -3.0}}, "shares_within_0.3_eV_of_the_valence_band_top_percent": {"V 3d": 64, "O 2p": 29, "Ca 3d": 4, "the rest": 3}, "shares_within_0.3_eV_of_the_conduction_band_bottom_percent": {"V 3d": 73, "O 2p": 20, "Ca 3d": 4, "the rest": 2}, "shares_of_the_highest_filled_state_percent": {"V 3d": 62, "O 2p": 32, "Ca 3d": 3, "the rest": 3}, "shares_of_the_lowest_empty_state_percent": {"V 3d": 74, "O 2p": 17, "Ca 3d": 6, "the rest": 2}}, "structure": {"cell": {"a": 5.655, "b": 6.878, "c": 10.428, "beta": 114.37}, "sites": [["Ca", "4e", 0.0054, 0.0079, 0.2102], ["Ca", "4e", 0.271, 0.6406, 0.0576], ["V", "4e", 0.3741, 0.2049, 0.0847], ["O", "4e", 0.1412, 0.1639, 0.6356], ["O", "4e", 0.2601, 0.5287, 0.5352], ["O", "4e", 0.2974, 0.15, 0.4254], ["O", "4e", 0.3053, 0.7412, 0.286]], "relaxed_in": "r²SCAN+U (U = 1 eV on V)", "starting_structure": "a guess, made by putting other elements into another crystal's structure, and relaxing or resizing it with learned potentials"}, "ground_state": {"method": "r²SCAN+U", "program": "our DFT code", "energy_above_hull_meV_per_atom": 45, "magnetic_order": "antiferromagnetic"}, "notes_on_the_results": {"notes": ["The remaining notes are on the crystal's structure and ground state.", "Another structure of this formula, one built by analogy with a form of Ca₂MnO₄, in space group I4_1/acd, lies 33 meV per atom below the crystal.", "The electrons with a U may settle in several states, and this is the lowest that a search found in this cell."]}, "run_times": {"this_property": ["Our DFT code, r²SCAN+U single point with density of states, 2 runs (28 atoms, 60 k-points, 480-point k-mesh for the density of states, spin-polarised): 4.9 to 5.2 min each on 16 vCPUs (AMD EPYC).", "Of these, the runs added for the analysis of the shells (methods run: r²SCAN+U) used 82 vCPU-minutes.", "Of these, the runs added for the analysis of the band edges (methods run: r²SCAN+U) used 78 vCPU-minutes.", "A calculation may also rest on runs that weren't added for it."]}}